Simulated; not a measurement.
{"formula": "La3Ir5Al6", "space_group": "Pmmn", "property": "electric field gradients and quadrupole couplings", "method": {"name": "r²SCAN", "program": "dft", "known_error": "These runs use's own PAW data, which differ from the ground state's."}, "notes": ["The gradients are for atoms at rest. Vzz is the tensor's principal value of largest size. A coupling is the size of eQVzz/h, for the isotope's tabulated quadrupole moment Q (Stone, IAEA, INDC(NDS)-0833, 2021). A site's number counts its element's sites in the structure's order.", "Spin–orbit coupling is left out, which can move the gradients at and beside Ir. In our tests it moved some heavy elements' by next to nothing, and Bi's in Bi₂Se₃ by over half."], "values": {"sites": {"La1": {"Vzz_1e21_V_per_m2": 4.56, "asymmetry": 0.03, "isotope": "139La", "quadrupole_coupling_size_MHz": 22.7, "highest_NQR_line_MHz": 4.86}, "La2": {"Vzz_1e21_V_per_m2": 6.83, "asymmetry": 0.78, "isotope": "139La", "quadrupole_coupling_size_MHz": 34.0, "highest_NQR_line_MHz": 6.82}, "Ir1": {"Vzz_1e21_V_per_m2": -17.1, "asymmetry": 0.08, "Vzz_axis": "along c", "isotope": "191Ir", "quadrupole_coupling_size_MHz": 337, "highest_NQR_line_MHz": 169}, "Ir2": {"Vzz_1e21_V_per_m2": 22.7, "asymmetry": 0.64, "Vzz_axis": "at 86° to its shortest bond (to Al)", "isotope": "191Ir", "quadrupole_coupling_size_MHz": 449, "highest_NQR_line_MHz": 239}, "Ir3": {"Vzz_1e21_V_per_m2": -22.1, "asymmetry": 0.04, "Vzz_axis": "at 57° to its shortest bond (to Al)", "isotope": "191Ir", "quadrupole_coupling_size_MHz": 437, "highest_NQR_line_MHz": 219}, "Al1": {"Vzz_1e21_V_per_m2": 4.27, "asymmetry": 0.35, "isotope": "27Al", "quadrupole_coupling_size_MHz": 15.1, "highest_NQR_line_MHz": 4.44}, "Al2": {"Vzz_1e21_V_per_m2": -0.67, "asymmetry": 0.37, "isotope": "27Al", "quadrupole_coupling_size_MHz": 2.39, "highest_NQR_line_MHz": 0.698}, "Al3": {"Vzz_1e21_V_per_m2": 1.91, "asymmetry": 0.32, "isotope": "27Al", "quadrupole_coupling_size_MHz": 6.77, "highest_NQR_line_MHz": 1.99}, "Al4": {"Vzz_1e21_V_per_m2": 1.58, "asymmetry": 0.63, "isotope": "27Al", "quadrupole_coupling_size_MHz": 5.61, "highest_NQR_line_MHz": 1.58}}}, "structure": {"origin_choice": 2, "cell": {"a": 4.139, "b": 12.833, "c": 9.917}, "sites": [["La", "2a", 0.25, 0.25, 0.2274], ["La", "4e", 0.25, 0.5545, 0.255], ["Ir", "2a", 0.25, 0.25, 0.6978], ["Ir", "4e", 0.25, 0.1383, 0.955], ["Ir", "4e", 0.25, 0.596, 0.6294], ["Al", "2b", 0.25, 0.75, 0.0761], ["Al", "2b", 0.25, 0.75, 0.4638], ["Al", "4e", 0.25, 0.0986, 0.5151], ["Al", "4e", 0.25, 0.5631, 0.9285]], "relaxed_in": "r²SCAN", "starting_structure": "a calculated one from the Alexandria database"}, "ground_state": {"method": "r²SCAN", "program": "dft", "energy_above_hull_meV_per_atom": 65, "magnetic_order": "none"}, "notes_on_the_results": {"notes": ["By Löwdin's projections in the DFT code, Ir1's d orbitals hold 8.13 electrons, and dxy + dx²−y² − (dxz + dyz)/2 − dz² is +0.08, with z along the axis of Vzz; Ir2's d orbitals hold 8.19 electrons, and dxy + dx²−y² − (dxz + dyz)/2 − dz² is −0.07, with z along the axis of Vzz; Ir3's d orbitals hold 8.18 electrons, and dxy + dx²−y² − (dxz + dyz)/2 − dz² is +0.02, with z along the axis of Vzz. These counts move charge from anions to cations, so they compare only between sites with like neighbours, and to about 0.03 electron. A positive imbalance makes Vzz more positive, but uneven p orbitals, which aren't counted, often outweigh it.", "The gradient at Ir1, Ir2 and Ir3 is less sure than the known error says.", "At La1, La2, Al1, Al2, Al3 and Al4, a coarser mesh of k-points may change the gradient by up to a quarter, or by 0.04 × 10²¹ V/m² where it is small."]}, "run_times": {"this_property": ["r²SCAN single point with electric field gradients (28 atoms, 192 k-points): 2.7 min on 4 vCPUs (Intel Xeon).", "r²SCAN single point with electric field gradients on a coarser k-mesh as a check (28 atoms, 120 k-points): 2.0 min on 4 vCPUs (Intel Xeon).", "r²SCAN single point (28 atoms, 168 k-points): 22 s on 16 vCPUs (AMD EPYC).", "Together these used 25 vCPU-minutes."]}}